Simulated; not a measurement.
{"formula": "ErPt2", "space_group": "Fd-3m", "property": "relaxed structure and ground state", "method": {"name": "rev-vdW-DF2", "program": "VASP 6.6.1", "in_general": "The crystal is relaxed with density functional theory in VASP, a plane-wave PAW code, using rev-vdW-DF2, a nonlocal van der Waals functional, with spin. DFT starts from a learned potential's guess (PET-MAD or PET-OMat) where that lies near the starting structure, and from the starting structure too where the guess goes far. A few collinear magnetic orders are tried wherever a moment survives, and the relaxation keeps the starting symmetry unless such an order lowers it. All this is at 0 K, for perfectly ordered crystals, without zero-point energy, spin–orbit coupling or a Hubbard U. VASP gives the energies, forces and stresses, and our own optimiser moves the atoms and the cell, with the stress corrected for the finite cutoff.", "caveats": ["Holding 4f in the core can leave false steps in formation energy against La and Lu, which keep it in the valence. We haven't measured them in rev-vdW-DF2. A frozen 4f shell overstates the lanthanides' contraction. In our r²SCAN tests against measured cells, insulators' volumes were typically 2% too large with Pr or Nd and 1 to 2% too small with Dy to Tm, against 0.5% too large with Y, La or Lu.", "Our PAW files hold the 4f electrons of Er in the core, as those of a trivalent ion, so its 4f moments and levels are left out unless a method treats that shell by name."]}, "notes": ["Er is calculated as trivalent, with its 4f electrons held in the core, so their moment and levels are left out.", "Holding 4f in the core can leave false steps in formation energy against La and Lu, which keep it in the valence. We haven't measured them in rev-vdW-DF2. A frozen 4f shell overstates the lanthanides' contraction. In our r²SCAN tests against measured cells, insulators' volumes were typically 2% too large with Pr or Nd and 1 to 2% too small with Dy to Tm, against 0.5% too large with Y, La or Lu."], "values": {"volume_Å3_per_atom": 18.35, "density_g_per_cm3": 16.81, "formation_energy_eV_per_atom": -1.124, "band_gap_eV": 0.0, "magnetic_order_without_4f_moments": "none"}, "structure": {"origin_choice": 2, "cell": {"a": 7.609}, "sites": [["Er", "8a", 0.125, 0.125, 0.125], ["Pt", "16d", 0.5, 0.5, 0.5]], "relaxed_in": "rev-vdW-DF2", "starting_structure": "a measured one from the Crystallography Open Database", "before_relaxation": {"space_group": "Fd-3m", "origin_choice": 2, "cell": {"a": 7.575}, "sites": [["Er", "8a", 0.125, 0.125, 0.125], ["Pt", "16d", 0.5, 0.5, 0.5]]}}, "measured": ["Measured at an unlisted temperature: a = 7.575 Å (Transactions of the Metallurgical Society of AIME 236, 1509, 1966; COD 1524291). The relaxed volume is 1.4% larger."], "notes_on_the_results": {"notes": ["Relaxed ErPt₂: space group Fd-3m, 6 atoms in the primitive cell, 18.35 Å³ per atom, 16.81 g/cm³", "Neighbours: Er has 12 Pt at 3.15 Å and 4 Er at 3.29 Å. Pt has 6 Pt at 2.69 Å and 6 Er at 3.15 Å [icosahedron].", "Formation energy: −1.124 eV per atom, from hcp Er (space group P6_3/mmc) and fcc Pt (space group Fm-3m).", "Magnetism: no moments. No lower state came from starting with parallel spins. Er's 4f moment is left out, since its 4f electrons are held in the core.", "Band gap (rev-vdW-DF2): none, so it is a metal. The density of states at the Fermi level, averaged over about 0.1 eV, is 0.58 per eV per atom."]}, "run_times": {"this_calculation": ["VASP, rev-vdW-DF2 single point, 4 runs (6 atoms): from 28 s (432 k-points) to 55 s (6×6×6 k-mesh, spin-polarised, light settings) on 16 vCPUs, summing to 2.6 min.", "The learned potential PET-OMat, finite-difference Hessian to precondition DFT's relaxation (6 atoms): 7 s on 4 vCPUs (AMD EPYC).", "VASP, rev-vdW-DF2 relaxation (6 atoms, 6×6×6 k-mesh, 3 steps): 59 s on 16 vCPUs (AMD EPYC).", "VASP, rev-vdW-DF2 single point with band energies (6 atoms, 432 k-points, bands at 45 k-points): 32 s on 16 vCPUs (AMD EPYC).", "Together these used 67 vCPU-minutes."]}}